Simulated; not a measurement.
{"property": "XPS core-level shifts at a defect", "host": "4H-SiC", "formula": "SiC", "space_group": "P6_3mc", "defect": "C on a site of Si next to F on a site of C", "symbol": "C_Si–F_C(+3)", "charge": 3, "series": ["Core-level shifts of F in 4H-SiC", "Core-level shifts of the host's atoms around a guest on a site of C next to C on a site of Si in 4H-SiC"], "method": "Every value is calculated by DFT, and not measured, in the plane-wave PAW program VASP 6.6.1. The cell has 160 sites, on a lattice from r²SCAN in our DFT code, with one mean-value k-point, a cutoff of 410 eV and the PAW files C, F and Si_GW. The start is the lowest state of this charge in an earlier search of many sites, shapes and spins, in r²SCAN and HSE06. Its relaxation is in the meta-GGA r²SCAN, as a closed shell. That state's bonds, charges and core levels are used to choose at most three atoms, within 5.5 Å of the defect. On that structure, r²SCAN, the screened hybrid HSE06 and the GGA PBEsol give each one's binding energy as the difference of two total energies (ΔSCF), without and with a whole core hole. Its electron leaves the cell, the valence electrons relax, and the atoms and the other core electrons are held. The hole has no spin, and there is no spin–orbit coupling. Such an energy holds a constant of the PAW file, so only its shift is given, from a reference in the same supercell. Our own code aligns each cell with the perfect one by its far atoms' core levels, and takes out the potential of a charged defect's images, as Kumagai and Oba's point charges (Phys. Rev. B 89, 195205) in the crystal's calculated static permittivity. Bader charges are from critic2, with the smooth valence density summed in the whole density's basins, so they can differ from all-electron ones. The warm-ups start from neutral atoms' density, which in a charged cell draws a harmless warning from VASP's mixer (BRMIX).", "definitions": "A positive shift is to a higher binding energy. It's that between two peaks of one sample, with one Fermi level, in the limit of few defects. A defect that moves the Fermi level also moves all the peaks together, which isn't counted. A charged defect's own potential is counted, with no screening by free carriers or by a nearby defect of the other sign. The initial-state part is from the Kohn–Sham core level in the ground state, and the screening part is the rest, which is negative where the electrons screen the hole better than at the reference. The final state is the one that an SCF with a closed shell reached, and there are no satellites, widths or intensities. Few atoms lie beside a dilute defect, so a shift doesn't show that its peak could be seen. A small v is a vacancy.", "lab_check": "This method missed its lab check, whose mark was a mean miss of 25%. On 36 shifts of a host's atom with one or two known bonds changed, r²SCAN's mean miss was 0.63 eV, or 56% of the measured shifts' mean size (59% in HSE06 and 52% in PBEsol). Of the 34 that were measured at 0.3 eV or more, it gave 33 the right sign and 1 almost no shift, but it gave the smaller shift of Si–H in silicon the wrong sign. All are lines of O, C, Si, Ge or As, so no metal's line was checked, and none was measured at a lone defect in a bulk crystal. They are of the same bond at a surface, at an interface or in a film, where its strain, screening and charge differ. Our shift was too large in 13 of the 14 where our defect was charged (mostly O–H), and too small in 15 of the 22 where it was neutral. On 6 shifts between two forms of a guest, mostly in heavily doped or implanted samples, r²SCAN's mean miss was 2.55 eV (89%), with every sign right. Most of that miss is from two shifts in SiO₂ between forms of opposite charge, which it made about 2.5 times too large.", "known_error": "In our tests in r²SCAN, a cell about twice as large moved 35 shifts at 16 charged defects by a mean 0.02 eV (1.5% of their mean size) and at most 0.08, and 12 shifts at 6 neutral ones by a mean 0.04 eV (6%) and at most 0.15, at a deep defect in silicon. A cutoff of 600 eV with harder PAW files for the light elements moved 20 shifts by a mean 0.01 eV (0.7%). Like atoms' core levels in the perfect cells differ by up to 0.04 eV, and mostly by under 0.01, so a shift of under 0.1 eV means little. Searching 61 defects again, with three times the random moves, found a lower state at 7 of their 183 stable charges (4%).", "notes": ["In our tests on a few gas molecules, the frozen core of this PAW file for Si made Si 2p shifts about 10% larger than all-electron ΔSCF's in PySCF with bonds to F or Cl, and about 20% with bonds to O."], "lines": [{"line": "F 1s", "atom": "F2", "which": "the defect's own F", "neighbours_in_r²SCAN": "3 Si at 1.93 to 2.30 Å", "Bader_charge_in_r²SCAN_e": -0.92, "against": "the line of F_C(+1) in the same crystal", "shift_eV": {"r²SCAN": 0.89, "HSE06": 0.91, "PBEsol": 0.8}, "agreement_between_methods": "The three methods agree on the sign. They span 0.11 eV, or 13% of their mean size.", "parts_in_r²SCAN_eV": {"initial_state": 1.19, "screening": -0.3}, "alignment_and_images_included_in_r²SCAN_eV": 0.57, "reference_sites_in_r²SCAN": [{"neighbours": "2 Si at 1.79 to 1.80 Å", "Bader_charge_e": -0.99}]}, {"line": "C 1s", "atom": "C1", "which": "part of the defect itself, on no site of C's own or sharing one", "neighbours_in_r²SCAN": "3 C at 1.52 to 1.53 Å", "Bader_charge_in_r²SCAN_e": 0.01, "against": "the mean line of C's sites in the perfect crystal", "note": "With the hole the far atoms feel only part of the charge that they do of a hole in the perfect crystal (58% in r²SCAN and 55% in PBEsol). So some charge may have fallen towards that hole, or another final state may lie close by, and this shift is less sure.", "shift_eV": {"r²SCAN": 4.31, "HSE06": 4.63, "PBEsol": 3.98}, "agreement_between_methods": "The three methods agree on the sign. They span 0.65 eV, or 15% of their mean size.", "parts_in_r²SCAN_eV": {"initial_state": 4.93, "screening": -0.62}, "alignment_and_images_included_in_r²SCAN_eV": 0.9, "reference_sites_in_r²SCAN": [{"share": 0.5, "neighbours": "4 Si at 1.88 to 1.90 Å", "Bader_charge_e": -2.73, "shift_from_the_mean_eV": -0.03}, {"share": 0.5, "neighbours": "4 Si at 1.89 Å", "Bader_charge_e": -2.73, "shift_from_the_mean_eV": 0.03}]}, {"line": "Si 2p", "atom": "Si7", "which": "the Si whose bonds the defect changes most, or one of several such, which is on or near a site of its own, 2.0 Å from the nearest part of the defect", "neighbours_in_r²SCAN": "3 C at 1.82 to 1.83 Å and 1 F at 1.95 Å", "Bader_charge_in_r²SCAN_e": 2.77, "against": "the line of Si on the same kind of site in the perfect crystal", "shift_eV": {"r²SCAN": 2.19, "HSE06": 2.26, "PBEsol": 2.07}, "shift_from_the_mean_line_of_all_its_sites_eV": {"r²SCAN": 2.17, "HSE06": 2.24, "PBEsol": 2.05}, "agreement_between_methods": "The three methods agree on the sign. They span 0.19 eV, or 9% of their mean size.", "parts_in_r²SCAN_eV": {"initial_state": 2.12, "screening": 0.07}, "alignment_and_images_included_in_r²SCAN_eV": 0.88, "reference_sites_in_r²SCAN": [{"is_this_atom's": true, "share": 0.5, "neighbours": "4 C at 1.88 to 1.89 Å", "Bader_charge_e": 2.74, "shift_from_the_mean_eV": -0.02}, {"share": 0.5, "neighbours": "4 C at 1.89 to 1.90 Å", "Bader_charge_e": 2.73, "shift_from_the_mean_eV": 0.02}]}], "structure_in_r²SCAN": {"shape": "One C lies 0.50 Å from a 4-fold site of Si, with 3 C at 1.52 to 1.53 Å. One F lies 0.32 Å from a 4-fold site of C, with 3 Si at 1.93 to 2.30 Å. Those two atoms are 2.67 Å apart. The site of Si that holds C is of kind 1 of 2, which has 4 C at 1.88 to 1.89 Å in the perfect crystal. The site of C that holds F is of kind 1 of 2, which has 4 Si at 1.88 to 1.90 Å in the perfect crystal.", "largest_force_eV_per_Å": 0.02, "triplet_above_the_closed_shell_at_this_structure_and_k_point_eV": 1.74, "nearest_and_most_shifted_atoms": {"columns": "atom, x, y and z (Å from the defect's middle), Bader charge (e), and initial-state shift (eV; C 1s, F 1s and Si 2p) from its own site in the perfect crystal, or for one of the defect's own atoms from its reference", "rows": ["C1 -1.107 -0.645 0.371 +0.01 +4.93", "F2 1.107 0.646 -0.371 -0.92 +1.19", "C3 -0.754 -1.959 -0.312 -1.78 +2.37", "C4 -2.068 0.319 -0.312 -1.78 +2.37", "C5 -0.757 -0.442 1.848 -1.81 +2.26", "Si6 0.880 2.455 0.262 +2.78 +2.12", "Si7 2.573 -0.475 0.264 +2.77 +2.12", "Si8 0.859 0.492 -2.655 +2.67 +2.03", "Si9 -3.810 -0.455 0.236 +2.71 +1.15", "Si10 -2.295 -3.082 0.235 +2.71 +1.16", "Si11 -2.294 -1.329 2.720 +2.70 +1.12", "C12 2.403 3.161 -0.437 -2.73 +1.18", "C13 3.942 0.494 -0.435 -2.72 +1.20", "C14 0.840 2.239 2.074 -2.72 +1.30", "C15 2.359 -0.397 2.073 -2.72 +1.31", "C16 -0.680 3.109 -0.426 -2.71 +1.39", "C17 2.356 -2.152 -0.427 -2.71 +1.40"]}, "references": {"F_C(+1)": "One F lies 0.86 Å from a 4-fold site of C, with 2 Si at 1.79 to 1.80 Å. The site of C that holds F is of kind 2 of 2, which has 4 Si at 1.89 Å in the perfect crystal."}, "primitive_cell_Å": ["3.0779 0.0000 0.0000", "-1.5390 2.6655 0.0000", "0.0000 0.0000 10.0772"], "supercell_matrix": [[0, 4, 0], [2, -1, -1], [-5, -2, 0]], "nearest_image_Å": 12.3}, "run_times": ["r²SCAN relaxation in VASP, with core levels and a triplet's single point, 2 runs (160 atoms): 634 to 654 s each on 16 vCPUs (AMD EPYC, Intel Xeon).", "r²SCAN relaxation of the perfect cell in VASP, with core levels and Bader charges (160 atoms): 369 s on 16 vCPUs (AMD EPYC).", "r²SCAN single point in VASP, and its Bader charges in critic2, 3 runs (160 atoms): 156 to 228 s each on 16 vCPUs (AMD EPYC).", "r²SCAN single points without a core hole and with each, in VASP, from a semilocal warm-up, 4 runs (160 atoms): 379 to 1,207 s each on 16 vCPUs (AMD EPYC).", "HSE06 single point without a core hole, in VASP, from a semilocal warm-up, 3 runs (160 atoms): 336 to 651 s each on 16 vCPUs (AMD EPYC, Intel Xeon).", "HSE06 single point with a core hole, in VASP, from a semilocal warm-up, 8 runs (160 atoms): 370 to 755 s each on 16 vCPUs (AMD EPYC).", "PBEsol single points without a core hole and with each, in VASP, from a semilocal warm-up, 4 runs (160 atoms): 191 to 357 s each on 16 vCPUs (AMD EPYC, Intel Xeon).", "PBEsol single point without a core hole, in VASP, from a semilocal warm-up (160 atoms): 72 s on 16 vCPUs (AMD EPYC)."]}